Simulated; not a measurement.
{"formula": "NiZn15", "space_group": "P-6m2", "property": "electric field gradients and quadrupole couplings", "method": {"name": "r²SCAN", "program": "dft", "known_error": "In our tests on 74 crystals, 83 quadrupole couplings of various elements lay typically 10% from the measured ones, and within 25% four times in five, though small ones can be far off."}, "notes": ["The gradients are for atoms at rest. Vzz is the tensor's principal value of largest size. A coupling is the size of eQVzz/h, for the isotope's tabulated quadrupole moment Q (Stone, IAEA, INDC(NDS)-0833, 2021). A site's number counts its element's sites in the structure's order."], "caution": "Some of these results are doubtful; see the notes after them.", "structure": {"cell": {"a": 5.445, "c": 8.489}, "sites": [["Ni", "1a", 0, 0, 0], ["Zn", "1b", 0, 0, 0.5], ["Zn", "2h", "1/3", "2/3", 0.2542], ["Zn", "3j", 0.4981, 0.5019, 0], ["Zn", "3k", 0.5022, 0.4978, 0.5], ["Zn", "6n", 0.8367, 0.1633, 0.2437]], "relaxed_in": "r²SCAN", "starting_structure": "a calculated one from the Alexandria database"}, "values": {"sites": {"Ni": {"Vzz_1e21_V_per_m2": null}, "Zn1": {"Vzz_1e21_V_per_m2": -1.04, "asymmetry": 0.0, "Vzz_axis": "along c", "isotope": "67Zn", "quadrupole_coupling_size_MHz": 3.07, "highest_NQR_line_MHz": 0.921}, "Zn2": {"Vzz_1e21_V_per_m2": -0.76, "asymmetry": 0.0, "Vzz_axis": "along c", "isotope": "67Zn", "quadrupole_coupling_size_MHz": 2.24, "highest_NQR_line_MHz": 0.671}, "Zn3": {"Vzz_1e21_V_per_m2": -2.23, "asymmetry": 0.34, "Vzz_axis": "at right angles to c (towards a neighbouring Ni)", "isotope": "67Zn", "quadrupole_coupling_size_MHz": 6.59, "highest_NQR_line_MHz": 1.93}, "Zn4": {"Vzz_1e21_V_per_m2": -1.0, "asymmetry": 0.06, "Vzz_axis": "along c", "isotope": "67Zn", "quadrupole_coupling_size_MHz": 2.96, "highest_NQR_line_MHz": 0.887}, "Zn5": {"Vzz_1e21_V_per_m2": -1.98, "asymmetry": 0.41, "Vzz_axis": "towards a neighbouring Ni", "isotope": "67Zn", "quadrupole_coupling_size_MHz": 5.83, "highest_NQR_line_MHz": 1.7}}}, "ground_state": {"method": "r²SCAN", "program": "dft", "energy_above_hull_meV_per_atom": 18, "magnetic_order": "none"}, "notes_on_the_results": {"notes": ["In 10²¹ V/m², Vzz comes out as −0.15 (asymmetry 0.00) at Ni. That isn't given as a value, since it changes much with the k-points.", "At Zn1, a coarser mesh of k-points changes the gradient by 19%.", "At Zn2, a coarser mesh of k-points changes the gradient by 13%.", "At Zn4, a coarser mesh of k-points changes the gradient by 21%."]}, "run_times": {"this_property": ["r²SCAN single point with electric field gradients (16 atoms, 1,152 k-points): 17 s on 16 vCPUs (AMD EPYC).", "r²SCAN single point with electric field gradients (16 atoms, 486 k-points): 44 s on 4 vCPUs (AMD EPYC).", "Together these used 7.5 vCPU-minutes."]}}